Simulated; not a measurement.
{"material": "amorphous Al₀.₅Ta₀.₅O₁.₂₂N₀.₅₂ on 4H-SiC", "family": "amorphous insulators on GaN and silicon carbide", "design": {"channel": "4H-SiC", "host": "Al", "guest": "Ta", "share": 0.5, "nitrogen": 0.3}, "what": "one cell of amorphous Al₀.₅Ta₀.₅O₁.₂₂N₀.₅₂", "formula": "Al21Ta21N22O51", "method": "Quenched from the melt with the learned potential PET-MAD, which also gave the vibrations, and relaxed with its cell in r²SCAN (our DFT code). The gap with vibrations is from one snapshot, so its difference from the gap at rest is noisy. A gap is at Γ. It passes over one filled level for every 20 anions, and up to as many empty ones that are spread over fewer than ten atoms. The optical permittivity is from r²SCAN in VASP.", "check_against_measurements": {"summary": "Barriers for holes were compared with 18 photoemission values from three groups, mostly of simple oxides on GaN. A change of insulator within one group's values was 0.63 eV off, against 1.03 eV for predicting no change, but among the metal oxides alone it was hardly better than predicting no change. Barriers for electrons failed the same check (1.6 eV off, no better than no change), and oxynitrides, the interface's own dipole and the other properties are unchecked.", "properties": {"barrier for holes": {"bar": "missed, with an error in a change of 0.63 eV, where 0.5 was allowed and predicting no change gives 1.03", "least_change_taken_as_resolved": "0.65 eV"}}, "failed": {"barrier for electrons": "an error in a change of 1.63 eV, against a bar of 0.50 and 1.60 for predicting no change"}}, "known_limit": "Against 12 measured cases on GaN and SiC, ten of this method's conduction edges were within about 0.8 eV, as often high as low. MgO's was about 3 eV too low, and that of an oxide of Al and Ti 1.5 eV too high. So a change in the barrier for electrons between insulators was no better than predicting none.", "caveats": ["By our own rule, a cell is partly crystallised if its cations' strongest Bragg peak is over half a perfect crystal's. Glassy ones have 0.15 to 0.4 of it, and some lie between.", "The hybrid's gaps of these glasses can miss those of real films by about 2 eV either way. Silica's is 9.9 eV against a measured 8.9 (Afanas'ev and Stesmans, 2000), and MgO's barriers on GaN are 2.3 eV for holes and 0.1 for electrons, against a measured 1.2 and 2.8 (Supardan and colleagues, 2019)."], "quench_ps": 13.8, "partly_crystallised": false, "density_g_cm3": 5.779, "optical_permittivity_zz": 4.106, "gap_ev": {"r2scan": 3.424, "hse06": 4.185, "dielectric_dependent_pbe0": 4.892, "dielectric_dependent_pbe0_with_vibrations": 4.664}, "cations": {"Al": {"anions_around": 4.19, "median_bond_angstrom": 1.82}, "Ta": {"anions_around": 5.286, "median_bond_angstrom": 1.974}}, "largest_force_left_ev_angstrom": 0.039, "structure_from_learned_potential": {"lattice_angstrom": [[11.649, 0.0, 0.0], [0.0, 11.649, 0.0], [0.0, 0.0, 11.649]], "sites_fractional": [["N", 0.1809, 0.8924, 0.6194], ["Al", 0.2366, 0.2748, 0.5082], ["N", 0.1908, 0.3016, 0.1299], ["N", 0.7196, 0.0043, 0.4727], ["Al", 0.9915, 0.1932, 0.5667], ["O", 0.5192, 0.9373, 0.9501], ["Ta", 0.7825, 0.9586, 0.0332], ["Ta", 0.9897, 0.6355, 0.7851], ["Ta", 0.452, 0.5562, 0.9808], ["O", 0.706, 0.6299, 0.4927], ["O", 0.7931, 0.1138, 0.9617], ["Al", 0.0165, 0.8794, 0.0235], ["O", 0.4805, 0.4316, 0.8857], ["Ta", 0.3321, 0.1925, 0.1614], ["O", 0.886, 0.8061, 0.0473], ["O", 0.9683, 0.5648, 0.9204], ["Al", 0.52, 0.164, 0.6964], ["Ta", 0.0297, 0.316, 0.1934], ["N", 0.537, 0.0828, 0.3223], ["Ta", 0.4171, 0.7927, 0.3066], ["N", 0.3333, 0.9224, 0.8381], ["N", 0.4915, 0.3157, 0.6544], ["O", 0.7434, 0.9062, 0.8894], ["O", 0.0546, 0.1838, 0.7005], ["O", 0.2566, 0.5141, 0.2543], ["Ta", 0.4059, 0.0627, 0.4411], ["O", 0.0844, 0.2756, 0.4786], ["N", 0.6607, 0.2903, 0.2009], ["Ta", 0.7328, 0.3416, 0.3378], ["N", 0.4946, 0.0662, 0.5748], ["O", 0.6626, 0.2689, 0.4682], ["Ta", 0.1752, 0.5635, 0.3791], ["N", 0.488, 0.7094, 0.9248], ["O", 0.8981, 0.3467, 0.0797], ["O", 0.4292, 0.8232, 0.1487], ["O", 0.0739, 0.4142, 0.3132], ["O", 0.9453, 0.0043, 0.0796], ["Al", 0.1257, 0.7921, 0.2866], ["Ta", 0.3774, 0.351, 0.7779], ["N", 0.8242, 0.3315, 0.8173], ["O", 0.8769, 0.5739, 0.67], ["Al", 0.299, 0.8039, 0.5511], ["Ta", 0.8773, 0.2472, 0.9417], ["N", 0.0373, 0.2323, 0.9177], ["Al", 0.9262, 0.5022, 0.0495], ["Al", 0.2142, 0.4636, 0.1191], ["Ta", 0.6615, 0.9752, 0.3185], ["O", 0.0469, 0.1534, 0.2268], ["O", 0.2445, 0.4422, 0.4862], ["O", 0.3872, 0.2667, 0.4453], ["N", 0.8875, 0.3192, 0.568], ["Al", 0.5936, 0.1477, 0.1785], ["O", 0.4723, 0.6541, 0.3535], ["O", 0.6812, 0.6989, 0.7353], ["Ta", 0.5157, 0.3495, 0.4976], ["Al", 0.6537, 0.0104, 0.6199], ["O", 0.1421, 0.6952, 0.7784], ["O", 0.5825, 0.8388, 0.3242], ["O", 0.7936, 0.9209, 0.6543], ["O", 0.4758, 0.1328, 0.0823], ["Al", 0.7216, 0.5938, 0.641], ["Al", 0.5779, 0.5827, 0.4284], ["O", 0.3, 0.5387, 0.0219], ["Al", 0.5452, 0.4063, 0.2063], ["Ta", 0.8855, 0.6433, 0.3917], ["N", 0.2664, 0.1058, 0.023], ["N", 0.9837, 0.0453, 0.5239], ["N", 0.3696, 0.8932, 0.4366], ["O", 0.4194, 0.326, 0.1937], ["O", 0.5355, 0.524, 0.1111], ["O", 0.8099, 0.7119, 0.2739], ["Ta", 0.0084, 0.9973, 0.2495], ["O", 0.8967, 0.2858, 0.3131], ["Ta", 0.469, 0.827, 0.7983], ["Al", 0.1769, 0.2271, 0.9864], ["N", 0.6967, 0.0284, 0.1584], ["O", 0.8674, 0.9545, 0.3165], ["O", 0.3774, 0.763, 0.6786], ["O", 0.6755, 0.8048, 0.0862], ["O", 0.8408, 0.4784, 0.3705], ["Al", 0.7893, 0.7121, 0.122], ["N", 0.108, 0.9306, 0.3608], ["Al", 0.7596, 0.8233, 0.766], ["Al", 0.3291, 0.5356, 0.5767], ["O", 0.6799, 0.4467, 0.6397], ["Al", 0.1375, 0.9976, 0.5048], ["N", 0.6801, 0.1538, 0.6919], ["Al", 0.9538, 0.4552, 0.6193], ["O", 0.8995, 0.7715, 0.4937], ["O", 0.2472, 0.2945, 0.6633], ["N", 0.2432, 0.3248, 0.8819], ["O", 0.9038, 0.7633, 0.7927], ["Ta", 0.1918, 0.8548, 0.7779], ["O", 0.086, 0.8979, 0.8924], ["O", 0.2589, 0.6562, 0.5116], ["Ta", 0.4005, 0.0587, 0.9359], ["O", 0.3351, 0.4982, 0.7195], ["O", 0.2583, 0.7259, 0.3011], ["O", 0.5835, 0.906, 0.72], ["N", 0.0432, 0.6617, 0.3299], ["Ta", 0.7497, 0.3013, 0.6732], ["O", 0.0148, 0.5134, 0.4944], ["N", 0.43, 0.1718, 0.8261], ["Al", 0.5333, 0.8163, 0.0411], ["O", 0.0867, 0.8622, 0.156], ["O", 0.308, 0.1049, 0.2846], ["Al", 0.9707, 0.376, 0.4223], ["O", 0.0626, 0.4771, 0.1076], ["O", 0.2441, 0.1107, 0.5016], ["N", 0.5974, 0.4474, 0.3525], ["Ta", 0.8659, 0.9346, 0.5042], ["O", 0.4735, 0.5141, 0.5262], ["O", 0.0553, 0.4573, 0.7303], ["Ta", 0.1177, 0.3099, 0.7746], ["O", 0.8073, 0.5708, 0.0925]]}, "structure_after_r2scan": {"lattice_angstrom": [[11.544, -0.266, 0.118], [-0.266, 11.523, 0.156], [0.118, 0.156, 11.87]], "sites_fractional": [["N", 0.1752, 0.8928, 0.6191], ["Al", 0.2393, 0.2748, 0.5076], ["N", 0.187, 0.3052, 0.1272], ["N", 0.7174, 0.0023, 0.4746], ["Al", 0.991, 0.189, 0.5714], ["O", 0.5154, 0.9412, 0.9518], ["Ta", 0.7813, 0.9519, 0.0327], ["Ta", 0.9859, 0.6287, 0.7858], ["Ta", 0.4568, 0.5559, 0.9797], ["O", 0.7084, 0.6322, 0.4875], ["O", 0.7897, 0.1073, 0.9583], ["Al", 0.0192, 0.8807, 0.025], ["O", 0.483, 0.4363, 0.8804], ["Ta", 0.3292, 0.1961, 0.1608], ["O", 0.8851, 0.8022, 0.0476], ["O", 0.9549, 0.5534, 0.9188], ["Al", 0.5161, 0.1623, 0.6969], ["Ta", 0.0253, 0.3177, 0.1945], ["N", 0.5404, 0.0775, 0.3232], ["Ta", 0.4213, 0.7968, 0.3124], ["N", 0.3275, 0.9314, 0.8449], ["N", 0.4909, 0.3139, 0.6535], ["O", 0.7437, 0.8952, 0.8915], ["O", 0.0484, 0.1766, 0.7042], ["O", 0.2579, 0.5212, 0.252], ["Ta", 0.4082, 0.0632, 0.4426], ["O", 0.0864, 0.2717, 0.4789], ["N", 0.6582, 0.2906, 0.1991], ["Ta", 0.7314, 0.3431, 0.3318], ["N", 0.4907, 0.068, 0.5756], ["O", 0.6627, 0.2693, 0.4636], ["Ta", 0.1788, 0.5664, 0.378], ["N", 0.4863, 0.7157, 0.93], ["O", 0.896, 0.3414, 0.0805], ["O", 0.4333, 0.8347, 0.1578], ["O", 0.0761, 0.4128, 0.3109], ["O", 0.9453, 0.003, 0.0785], ["Al", 0.1285, 0.7957, 0.2844], ["Ta", 0.3801, 0.3563, 0.7758], ["N", 0.8235, 0.3301, 0.8176], ["O", 0.8822, 0.5719, 0.662], ["Al", 0.2953, 0.8051, 0.5592], ["Ta", 0.8745, 0.247, 0.9422], ["N", 0.0343, 0.2325, 0.9165], ["Al", 0.9225, 0.5, 0.0534], ["Al", 0.2132, 0.4691, 0.1226], ["Ta", 0.6671, 0.9743, 0.3216], ["O", 0.0425, 0.1536, 0.2295], ["O", 0.2502, 0.4417, 0.4798], ["O", 0.3932, 0.2713, 0.446], ["N", 0.8923, 0.3164, 0.5719], ["Al", 0.5944, 0.1421, 0.1773], ["O", 0.4656, 0.6504, 0.3499], ["O", 0.6853, 0.6935, 0.7281], ["Ta", 0.5231, 0.3524, 0.5013], ["Al", 0.6515, 0.0107, 0.6185], ["O", 0.1399, 0.6921, 0.7841], ["O", 0.5912, 0.8308, 0.3334], ["O", 0.7919, 0.92, 0.655], ["O", 0.4736, 0.1338, 0.0862], ["Al", 0.7261, 0.5939, 0.6328], ["Al", 0.5803, 0.5886, 0.4184], ["O", 0.3026, 0.5389, 0.0206], ["Al", 0.5493, 0.4097, 0.2032], ["Ta", 0.8857, 0.6449, 0.3873], ["N", 0.261, 0.1106, 0.0259], ["N", 0.983, 0.0431, 0.5234], ["N", 0.3711, 0.8919, 0.4418], ["O", 0.4171, 0.3333, 0.1887], ["O", 0.5431, 0.5278, 0.1052], ["O", 0.8106, 0.7134, 0.2723], ["Ta", 0.0061, 0.9947, 0.2472], ["O", 0.8937, 0.2832, 0.3169], ["Ta", 0.4611, 0.8362, 0.8085], ["Al", 0.1735, 0.2318, 0.9865], ["N", 0.6973, 0.0242, 0.1569], ["O", 0.8617, 0.9557, 0.3193], ["O", 0.3579, 0.7742, 0.6963], ["O", 0.6722, 0.7985, 0.0899], ["O", 0.8463, 0.4777, 0.3738], ["Al", 0.7855, 0.7064, 0.1248], ["N", 0.1039, 0.9307, 0.3581], ["Al", 0.7636, 0.818, 0.7683], ["Al", 0.3333, 0.534, 0.5693], ["O", 0.683, 0.4436, 0.6317], ["Al", 0.1341, 0.9948, 0.5007], ["N", 0.6776, 0.153, 0.6906], ["Al", 0.9631, 0.4565, 0.6155], ["O", 0.9024, 0.7709, 0.4903], ["O", 0.2468, 0.2947, 0.6607], ["N", 0.2427, 0.3244, 0.8753], ["O", 0.905, 0.7584, 0.7912], ["Ta", 0.1902, 0.8555, 0.7757], ["O", 0.0862, 0.8955, 0.8925], ["O", 0.2629, 0.6572, 0.5144], ["Ta", 0.3965, 0.0636, 0.9415], ["O", 0.3423, 0.5013, 0.7109], ["O", 0.2589, 0.7304, 0.3054], ["O", 0.5778, 0.9079, 0.7208], ["N", 0.0449, 0.6607, 0.328], ["Ta", 0.7527, 0.302, 0.6754], ["O", 0.0278, 0.5087, 0.4904], ["N", 0.4301, 0.1753, 0.8285], ["Al", 0.5307, 0.8196, 0.0452], ["O", 0.0875, 0.8646, 0.1559], ["O", 0.3093, 0.1086, 0.2864], ["Al", 0.9742, 0.3711, 0.4235], ["O", 0.0601, 0.4826, 0.1104], ["O", 0.2456, 0.1099, 0.4993], ["N", 0.604, 0.4544, 0.3445], ["Ta", 0.863, 0.9306, 0.506], ["O", 0.4807, 0.5157, 0.5225], ["O", 0.0576, 0.4573, 0.7289], ["Ta", 0.1158, 0.3065, 0.7709], ["O", 0.8049, 0.5631, 0.1045]]}, "run_times": ["r²SCAN and HSE06 on the channel's crystal in our DFT code (8 atoms): 8 s on 16 vCPUs (Intel Xeon).", "melt, quench and vibrations of the glass with PET-MAD, 6 runs (115 atoms): 1,092 to 2,468 s each on 4 vCPUs (AMD EPYC, Intel Xeon).", "r²SCAN relaxation of the glass in our DFT code, 6 runs (115 atoms): 115 to 683 s each on 16 vCPUs (AMD EPYC).", "levels of the glass in our DFT code, once with HSE06 and twice with dielectric-dependent PBE0, 6 runs (115 atoms): 207 to 1,092 s each on 16 vCPUs (AMD EPYC).", "melt and quench of the insulator on the channel with PET-MAD, 10 runs (288 atoms): 711 to 1,909 s each on 16 vCPUs (AMD EPYC, Intel Xeon).", "r²SCAN relaxation of the stack in our DFT code, 10 runs (384 atoms): 188 to 749 s each on 16 vCPUs (AMD EPYC, Intel Xeon)."]}